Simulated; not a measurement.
{"formula": "Ba2MgAs2", "space_group": "Ibam", "property": "refractive index and optical absorption", "method": {"name": "r²SCAN+rVV10 by independent particles, moved to HSE06's gap, without excitons, local fields, phonons or spin–orbit coupling", "program": "dft", "known_error": "In our tests on 54 crystals with direct gaps over 1.2 eV, it missed the refractive index measured below the gap by 3% on average, while Abbe numbers were about a quarter too high, and absorption near the edge was often only half the measured."}, "notes": ["The onsets share the error of HSE06's gap. In our tests on 150 semiconductors to which it gave 1 to 4 eV, HSE06 missed the measured gap by 0.3 eV on average, and was up to about 1 eV too narrow in ionic ones.", "Coordinates of k are in the reciprocal axes of the conventional cell."], "caution": "Some of these results are doubtful; see the notes after them.", "structure": {"cell": {"a": 7.138, "b": 13.41, "c": 6.622}, "sites": [["Ba", "8j", 0.1762, 0.3569, 0], ["Mg", "4a", 0, 0, 0.25], ["As", "8j", 0.2111, 0.1094, 0]], "relaxed_in": "r²SCAN+rVV10", "starting_structure": "a guess, made by putting other elements into another crystal's structure, and relaxing or resizing it with learned potentials"}, "values": {"refractive_index_at_long_wavelengths": 2.84, "electronic_permittivity": 8.06, "refractive_index_at_589_nm": 3.39, "refractive_index_at_589_nm_by_polarisation": {"along a": 3.26, "along b": 3.38, "along c": 3.54}, "birefringence_at_long_wavelengths": 0.134, "birefringence_at_589_nm": 0.28, "abbe_number": null, "onset_of_direct_absorption_at_1_per_μm_eV": 1.31, "onset_above_band_gap_eV": 0.07, "onset_of_direct_absorption_at_10_per_μm_eV": 2.31, "direct_absorption_at_589_nm_per_μm": 5.8, "efficiency_of_an_ideal_solar_cell_0.5_μm_thick_by_direct_absorption_percent": 29.4}, "ground_state": {"method": "r²SCAN+rVV10", "program": "dft", "energy_above_hull_meV_per_atom": 0, "magnetic_order": "none"}, "notes_on_the_results": {"notes": ["Every transition is moved up by 0.32 eV, which makes the least direct gap 1.24 eV, as in HSE06. That is also its band gap.", "The transition across r²SCAN+rVV10's least direct gap, at the zone-boundary point k = (0, 1, 0), is allowed: its Kane energy 2|p|²/m is 1.22 eV, as a mean over polarisations (0.00 along a, 0.00 along b and 3.7 along c).", "Some polarisation reaches 1 per μm at 1.25 eV, and at 1.72 eV all of them do, a spread of 0.48 eV. By axis, it is first reached at 1.70 eV along a, 1.72 eV along b and 1.25 eV along c.", "Up to 8 eV, the mean ε₂, smoothed by 0.1 eV, has peaks of 10 at 3.5 eV and 11 at 4.9 eV.", "Light of 589 nm lies above the direct gap, so the index there is the real part of a complex one, which we haven't tested and which can change fast with the wavelength. The mean index rises by 0.3756 from 656 to 486 nm, for an Abbe number of 6.4, which doesn't count, since the crystal absorbs at or near those wavelengths.", "Sunlight (AM1.5G) offers 38.1 mA/cm² above the band gap of 1.24 eV, of which a film 500 nm thick on a mirror, with no reflection at its front, absorbs 33.9. With only the radiative loss of a perfect absorber with that gap, a film's efficiency would be 29.4%.", "The remaining notes are on the crystal's structure and ground state.", "At its size, the gap in r²SCAN+rVV10 is typically 20 to 40% too narrow, by our tests, and can be under half the real one."]}, "run_times": {"this_property": ["HSE06 single point with band energies (10 atoms, 48 k-points, bands at 1 k-point): 31 s on 16 vCPUs (AMD EPYC).", "r²SCAN+rVV10 single point with independent-particle optics, 2 runs (10 atoms, 120 k-points): 35 s (1 k-point for the optics, 37 empty bands) and 11 min (76 empty bands, k·p interpolation between the k-points) on 4 vCPUs (AMD EPYC).", "Together these used 57 vCPU-minutes."]}}